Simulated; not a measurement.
{"formula": "Ag6SiO4(SO4)", "space_group": "I4_1/amd", "property": "core-level binding energy in X-ray photoemission", "of": {"line": "Si 2p3/2"}, "method": {"name": "HSE06 without the valence electrons' spin–orbit coupling, with a core electron taken out of one atom in a supercell of 64 atoms, and the valence electrons relaxed (ΔSCF)", "program": "dft", "known_error": "In our tests without moments, this calculation in HSE06 missed 25 measured lines of B to Ti by 0.45 eV on average, mostly on the low side."}, "notes": ["Counted from the valence band's top, an energy tells as much of that top as of the atom's charge, and a spectrum that is counted from the Fermi level would lie higher.", "The energies are the calculation's own, with no measured line to set their scale. In the supercell, the DFT code's search for a lower state of the electrons was off. Satellites, vibrations and surfaces are left out.", "The remaining notes are on the crystal's structure and ground state.", "r²SCAN puts Cu's and Ag's filled d levels too high, so such a compound's gap is typically 0.8 to 1.5 eV too narrow, and can close."], "caution": "Some of these results are doubtful; see the notes after them.", "structure": {"origin_choice": 2, "cell": {"a": 6.934, "c": 18.055}, "sites": [["Ag", "8e", 0, 0.25, 0.1095], ["Ag", "16f", 0.2067, 0, 0], ["Si", "4a", 0, 0.75, 0.125], ["S", "4b", 0, 0.25, 0.375], ["O", "16h", 0, 0.0543, 0.8237], ["O", "16h", 0, 0.0749, 0.4224]], "relaxed_in": "r²SCAN", "starting_structure": "a measured one from the Crystallography Open Database"}, "values": {"binding_energy_from_the_valence_band_top_eV": null, "counted_from": "the valence band's top"}, "ground_state": {"method": "r²SCAN", "program": "dft", "energy_above_hull_meV_per_atom": 0, "magnetic_order": "none"}, "notes_on_the_results": {"notes": ["The hole leaves the supercell charged, and the permittivity with which that is corrected for couldn't be calculated. So the energies are too low, by up to about 1.5 eV in a supercell of the usual size, and aren't counted as this crystal's values. The range over the sites needs no such correction.", "These are the figures that aren't counted. Si 99.36 eV. The same calculation in plain r²SCAN gives 101.78 eV. Part of that difference is the core's own, and alike in all of the element's crystals."]}, "run_times": {"this_property": ["HSE06 single point (32 atoms, 32 k-points): 51 s on 16 vCPUs (AMD EPYC).", "HSE06 ΔSCF core-level binding energy from a ground state and a spin-polarised core-hole run (64 atoms, 16 k-points): 36 min on 32 vCPUs (AMD EPYC).", "r²SCAN single point (32 atoms, 32 k-points): 17 s on 4 vCPUs (AMD EPYC).", "r²SCAN ΔSCF core-level binding energy from a ground state and a spin-polarised core-hole run (64 atoms, 16 k-points): 1.8 min on 16 vCPUs (AMD EPYC).", "Together these used 20 vCPU-hours."]}}